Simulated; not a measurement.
{"formula": "K3MoF7", "space_group": "Cm", "property": "Bader charges", "method": {"name": "r²SCAN+U (U = 2.7 eV on Mo), with Bader's analysis of the density", "program": "our DFT code", "known_error": "In our tests on over 100 crystals, our DFT code's and VASP's mean charges of an element differed by 0.01 e in the median, and by about 0.3 e at most, in perchlorates, where our DFT code's match a calculation with all the electrons."}, "notes": ["A Bader charge is not an oxidation state: in a salt it's usually smaller, and in an alloy it also counts how the atoms share the space.", "Our own script averages the atoms' charges, and gives any maximum of the density on a bond between two like atoms of a non-metal or metalloid to those atoms.", "The remaining notes are on the crystal's structure and ground state.", "The gap in r²SCAN+U may be too narrow, but a U on Mo or W can also open a gap in a crystal that is really a metal.", "r²SCAN+U can choose the wrong magnetic order, or give one to a crystal that really has none."], "caution": "The crystal's structure or ground state is in some doubt; see the notes after the results.", "values": {"mean_charges_e": {"K": 0.9, "Mo": 2.61, "F": -0.76}, "mean_basin_volumes_Å3": {"K": 19.5, "Mo": 10.7, "F": 15.7}}, "structure": {"cell": {"a": 8.416, "b": 8.129, "c": 6.759, "beta": 124.55}, "sites": [["K", "2a", 0, 0, 0], ["K", "4b", 0.007, 0.2662, 0.517], ["Mo", "2a", 0.4595, 0, 0.9831], ["F", "2a", 0.1666, 0, 0.7637], ["F", "2a", 0.3655, 0, 0.2047], ["F", "2a", 0.6357, 0, 0.8695], ["F", "4b", 0.1379, 0.3333, 0.2296], ["F", "4b", 0.3784, 0.213, 0.7865]], "relaxed_in": "r²SCAN+U (U = 2.7 eV on Mo)", "starting_structure": "a calculated one from the Open Quantum Materials Database"}, "ground_state": {"method": "r²SCAN+U", "program": "our DFT code", "energy_above_hull_meV_per_atom": 0, "magnetic_order": "ferromagnetic", "kind_of_order_is_decided_in_this_method": false}, "notes_on_the_results": {"notes": ["The basins leave out 6% of the cell, where the density is under 0.001 electrons per bohr³.", "The remaining notes are on the crystal's structure and ground state.", "The magnetic order is undecided, since the lowest states are too close to rank with confidence."]}, "run_times": {"this_property": ["Our DFT code, r²SCAN+U single point with Bader charges (11 atoms, 240 k-points, spin-polarised): 37 s on 16 vCPUs (Intel Xeon)."]}}